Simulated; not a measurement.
{"material": "amorphous Al₆₂Ta₃₁Zr₇ oxide", "family": "optical oxide films and glasses", "design": {"base": "Al", "second": "Zr", "second_percent": 7, "third": "Ta", "third_percent": 31, "fourth": null, "fourth_percent": 0}, "nominal_atomic_percent": {"Al": 21.79, "O": 64.85, "Ta": 10.9, "Zr": 2.46}, "method": "One cell of this glass, which learned potentials quenched from the melt and DFT then relaxed. One cell's values scatter about the glass's. Springs kept the hot anions from pairing. So fast a quench leaves more disorder than a real glass has, and the composition may really crystallise or unmix. VASP then calculated the cells in r²SCAN+rVV10 at one k-point, without spin. A cell counts as relaxed if no force is over 0.15 eV/Å. A learned potential proposes how the ions follow a strain or a field, and directions in which it slides are pinned. That can leave one cell's modulus a fifth too high. The moduli are Voigt's averages, an upper bound. Neighbours are counted within 1.32 times the cation's usual distance to its three nearest anions, and their means are over the cations. The mean bond length averages each kind of bond's median. The formation energy is from the elements' crystals and molecules, whose runs had their own cutoff and k-meshes, with no correction. The electrons' responses are plain r²SCAN's. The spectrum is of independent electrons on a finer mesh, with the empty bands raised by HSE06's shift. Tauc's line is fitted where α is 30,000 to 200,000 per cm, and no gap is given where it ends well below the cells' lowest transitions. The index is at 633 nm, from ε∞ in a finite field, with that spectrum's dispersion.", "check_against_measurements": {"summary": "Against measurements on dense films and bulk glasses of oxides and oxynitrides, this method's mean error, and its root-mean-square error in a change, were: density 1% low and 5% (45 cases); Young's modulus 18% low and 21% (29 cases); index 1% high and 3% (34 cases); dielectric constant κ 3% low and 37% (76 cases); Tauc gap 13% low and 23% (31 cases, and 1 with no value). Over amorphous materials of all sorts, they were 1% high and 2% for 50 bond lengths, and 1% high and 13% for 53 coordination numbers. No formation energy or thermal conductivity was compared.", "properties": {"density": {"bar": "met", "least_change_taken_as_resolved": "12%"}, "Young's modulus": {"bar": "missed, with an error in a change of 21% (23% among films), against a bar of 11% and 64% for predicting no change", "least_change_taken_as_resolved": "26%"}, "refractive index": {"bar": "missed, with an error in a change of 4.1% among films, against a bar of 3.5% and 19% for predicting no change", "least_change_taken_as_resolved": "7%"}, "dielectric constant κ": {"bar": "missed, with an error in a change of 37% (45% among films), against a bar of 15% and 90% for predicting no change", "least_change_taken_as_resolved": "57%"}, "Tauc gap": {"bar": "missed, with an error in a change of 23%, against a bar of 9% and 39% for predicting no change", "least_change_taken_as_resolved": "26%"}, "mean bond length": {"bar": "missed, with an error in a change of 2.7% among films, against a bar of 2% and 22% for predicting no change", "least_change_taken_as_resolved": "4%"}, "mean coordination number": {"bar": "missed, with an error in a change of 13% (15% among films), against a bar of 10% and 69% for predicting no change", "least_change_taken_as_resolved": "17%"}}}, "atoms_in_the_cell": {"Al": 21, "O": 65, "Ta": 11, "Zr": 3}, "density_g_per_cm3": 5.325, "youngs_modulus_gpa": 124.857, "mean_coordination": 5.114, "mean_bond_length_angstrom": 1.904, "formation_energy_ev_per_atom": -3.166, "bulk_modulus_gpa": 90.84, "shear_modulus_gpa": 49.121, "failures": [], "structure_from_the_learned_potential": {"cubic_cell_side_angstrom": 10.666, "positions_angstrom": {"Al": [[0.36, 1.494, 7.438], [5.367, 5.123, 10.21], [8.56, 2.729, 1.825], [0.768, 7.175, 7.684], [9.709, 4.339, 7.295], [6.881, 7.579, 3.436], [8.118, 0.516, 6.359], [1.824, 5.888, 3.809], [1.393, 3.242, 5.351], [4.206, 7.141, 3.761], [5.282, 9.534, 2.049], [7.658, 2.933, 5.064], [4.515, 2.563, 5.183], [6.292, 6.198, 5.62], [7.783, 0.045, 3.334], [3.378, 4.765, 1.486], [8.324, 5.02, 10.188], [5.295, 9.585, 5.047], [3.5, 5.234, 6.24], [7.447, 0.307, 0.34], [10.647, 0.567, 4.659]], "O": [[8.739, 4.214, 5.804], [0.76, 4.663, 4.522], [0.599, 9.14, 10.273], [1.095, 9.821, 4.431], [10.578, 8.678, 7.76], [7.433, 6.459, 2.052], [8.948, 4.238, 8.798], [2.505, 7.662, 7.556], [1.116, 3.38, 9.916], [3.688, 9.068, 4.049], [5.98, 10.328, 3.513], [5.99, 3.224, 4.516], [5.462, 8.473, 8.428], [5.693, 7.808, 4.93], [2.043, 1.041, 10.366], [9.462, 6.29, 0.088], [3.777, 1.151, 4.329], [2.873, 8.11, 0.072], [4.143, 6.246, 9.481], [10.461, 5.953, 6.801], [3.134, 3.672, 5.363], [0.346, 3.159, 6.869], [7.68, 6.123, 4.38], [8.033, 8.883, 3.187], [2.941, 6.478, 5.071], [7.473, 2.12, 6.908], [1.037, 6.452, 9.289], [4.937, 1.11, 9.133], [2.052, 1.144, 7.224], [7.781, 4.016, 0.929], [1.535, 0.63, 2.002], [9.669, 8.107, 1.566], [2.497, 4.86, 7.648], [5.252, 4.771, 1.42], [9.959, 0.66, 6.256], [1.347, 8.805, 2.029], [5.153, 5.406, 6.597], [5.418, 5.671, 3.867], [3.154, 6.063, 2.689], [9.684, 10.603, 3.333], [3.181, 9.919, 9.169], [8.0, 1.202, 4.684], [1.159, 1.784, 4.442], [7.384, 1.55, 9.798], [6.879, 6.148, 10.2], [6.867, 9.823, 6.062], [8.158, 3.594, 3.342], [3.714, 10.26, 1.733], [3.707, 4.092, 10.413], [1.838, 5.506, 0.729], [8.288, 8.138, 9.092], [0.37, 6.705, 3.194], [8.221, 10.266, 7.918], [9.767, 7.955, 4.914], [6.006, 3.938, 9.065], [2.516, 3.286, 2.009], [5.338, 7.85, 2.46], [7.448, 6.987, 6.772], [4.801, 2.023, 6.879], [10.411, 0.844, 8.908], [6.384, 9.596, 0.68], [4.28, 10.017, 6.48], [8.801, 9.912, 0.056], [7.722, 1.152, 1.87], [10.245, 2.552, 1.483]], "Ta": [[2.649, 10.598, 3.525], [6.304, 2.266, 8.463], [3.718, 0.545, 7.74], [2.164, 9.954, 0.461], [1.328, 2.347, 0.941], [9.791, 9.78, 9.062], [10.28, 8.718, 3.257], [6.707, 4.847, 2.725], [7.138, 8.558, 7.627], [2.208, 4.831, 9.487], [3.652, 7.985, 8.949]], "Zr": [[0.658, 7.144, 0.63], [7.94, 7.79, 0.444], [9.71, 5.934, 4.867]]}}, "structure_relaxed_by_dft": {"cubic_cell_side_angstrom": 10.647, "positions_angstrom": {"Al": [[0.365, 1.495, 7.444], [5.335, 5.106, 10.2], [8.536, 2.716, 1.804], [0.758, 7.179, 7.66], [9.703, 4.329, 7.288], [6.859, 7.556, 3.427], [8.106, 0.508, 6.355], [1.807, 5.877, 3.788], [1.405, 3.231, 5.335], [4.182, 7.144, 3.747], [5.273, 9.535, 2.047], [7.674, 2.933, 5.058], [4.53, 2.594, 5.19], [6.271, 6.183, 5.615], [7.773, 0.044, 3.333], [3.354, 4.742, 1.488], [8.272, 5.002, 10.167], [5.289, 9.573, 5.043], [3.473, 5.25, 6.225], [7.426, 0.31, 0.337], [10.646, 0.54, 4.662]], "O": [[8.732, 4.209, 5.802], [0.757, 4.638, 4.502], [0.596, 9.136, 10.244], [1.09, 9.781, 4.387], [10.544, 8.682, 7.729], [7.392, 6.441, 2.05], [8.908, 4.219, 8.777], [2.493, 7.67, 7.52], [1.123, 3.362, 9.859], [3.676, 9.072, 4.058], [5.979, 10.307, 3.511], [6.005, 3.268, 4.503], [5.458, 8.415, 8.399], [5.68, 7.798, 4.927], [2.055, 1.024, 10.34], [9.421, 6.25, 0.102], [3.832, 1.184, 4.323], [2.883, 8.08, 0.081], [4.1, 6.209, 9.456], [10.446, 5.938, 6.793], [3.134, 3.683, 5.348], [0.346, 3.145, 6.835], [7.654, 6.093, 4.368], [8.02, 8.862, 3.166], [2.917, 6.48, 5.051], [7.486, 2.13, 6.881], [1.025, 6.464, 9.267], [5.018, 1.075, 9.123], [2.058, 1.146, 7.26], [7.732, 4.007, 0.934], [1.516, 0.623, 2.004], [9.655, 8.093, 1.547], [2.456, 4.868, 7.608], [5.227, 4.763, 1.427], [9.949, 0.642, 6.257], [1.341, 8.77, 2.004], [5.125, 5.396, 6.593], [5.387, 5.682, 3.866], [3.133, 6.065, 2.669], [9.662, 10.591, 3.34], [3.225, 9.896, 9.175], [7.98, 1.201, 4.681], [1.217, 1.73, 4.465], [7.437, 1.591, 9.813], [6.842, 6.145, 10.183], [6.882, 9.79, 6.039], [8.173, 3.581, 3.333], [3.708, 10.267, 1.752], [3.699, 4.06, 10.4], [1.82, 5.475, 0.717], [8.3, 8.121, 9.08], [0.346, 6.679, 3.174], [8.171, 10.27, 7.934], [9.739, 7.928, 4.906], [6.008, 3.943, 9.063], [2.496, 3.264, 2.018], [5.319, 7.853, 2.459], [7.457, 6.945, 6.752], [4.806, 2.059, 6.887], [10.364, 0.877, 8.912], [6.358, 9.585, 0.669], [4.292, 10.021, 6.475], [8.779, 9.895, 0.072], [7.697, 1.145, 1.875], [10.211, 2.549, 1.441]], "Ta": [[2.659, 10.631, 3.529], [6.353, 2.276, 8.462], [3.747, 0.567, 7.748], [2.163, 9.913, 0.468], [1.322, 2.337, 0.911], [9.766, 9.775, 9.055], [10.259, 8.698, 3.248], [6.678, 4.811, 2.741], [7.142, 8.524, 7.608], [2.211, 4.832, 9.458], [3.641, 7.969, 8.924]], "Zr": [[0.64, 7.115, 0.625], [7.918, 7.777, 0.456], [9.685, 5.915, 4.856]]}}, "run_times": ["melt and quench on the learned potential PET-MAD-S 1.6 (with VASP's single points, to correct its pressure), 6 runs (97 to 102 atoms): 6,745 to 8,359 s each on 4 vCPUs (AMD EPYC).", "r²SCAN+rVV10 relaxation in VASP, 6 runs (97 to 102 atoms): 188 to 1,429 s each on 16 vCPUs (AMD EPYC, Intel Xeon).", "r²SCAN response to a field in VASP, 4 runs (97 to 100 atoms): 1,382 to 2,753 s each on 16 vCPUs (AMD EPYC).", "r²SCAN+rVV10 force constants in VASP, 4 runs (97 to 100 atoms): 483 to 793 s each on 16 vCPUs (AMD EPYC).", "r²SCAN+rVV10 elastic constants in VASP, 6 runs (97 to 102 atoms): 790 to 1,175 s each on 16 vCPUs (AMD EPYC, Intel Xeon).", "HSE06 levels in VASP, 4 runs (97 to 100 atoms): 114 to 159 s each on 16 vCPUs (Intel Xeon).", "r²SCAN optical spectrum in VASP, 4 runs (97 to 100 atoms): 430 to 544 s each on 16 vCPUs (AMD EPYC, Intel Xeon)."]}